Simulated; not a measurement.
{"formula": "BN", "space_group": "P6_3/mmc", "property": "point defect", "of": {"defect": "interstitial O"}, "method": {"name": "HSE06 supercell at one k-point, with the atoms relaxed from where r²SCAN+rVV10 left them after a search in PBEsol, and corrected for its size", "program": "VASP 6.6.1, with our DFT code for the band gap and the permittivities, and pydefect 0.10.1 for the correction", "known_error": "This sort of defect wasn't checked systematically, but donors' levels deeper than 0.1 eV were 0.3 eV from measured ones on average, and anion vacancies' 0.5 eV; those tests had no relaxation in the hybrid. This method failed a later check on impurities of many sorts, though it would have passed without the cases in Ge. It missed 11 of 52 measured levels, and we allowed at most a fifth. With each missed one put at a band edge, it was off by 17% of the gap on average, and a guess of mid-gap by 24%. That leaves out 54 more, which it hadn't settled or hadn't been run for. Of the 33 in hosts other than Ge it missed 2, and was off by 9%, against that guess's 24%."}, "notes": ["Charges from 0 to −2 were calculated, in a supercell of 96 atoms whose images lie 9.9 Å apart. There, at one mean-value k-point, away from Γ, VASP relaxed six defect structures with PBEsol, and then, with r²SCAN+rVV10, the best at each charge that the defect held. A relaxation stops, often at its first step in the second functional, once it is predicted to gain under 4 meV more in the first or 8 meV in the second, and that gain is counted. One that runs out of steps may have up to 50 meV left. The size correction (after Kumagai and Oba) uses a static permittivity of 3.2 to 6.3 by axis.", "Each charge's spin was chosen at a k-point that splits degenerate levels, and in PBEsol unless another came close there, so a higher one may be the true one. Only its likeliest places were calculated, so a lower one may have been missed. Only the nearest neighbours are listed, so longer bonds may be left out.", "The remaining notes are on the crystal's structure and ground state.", "The gap in r²SCAN+rVV10 is typically 20 to 30% too narrow, by our tests."], "caution": "Some of these results are doubtful; see the notes after them.", "structure": {"cell": {"a": 2.501, "c": 6.526}, "sites": [["B", "2c", "1/3", "2/3", 0.25], ["N", "2d", "1/3", "2/3", 0.75]], "relaxed_in": "r²SCAN+rVV10", "starting_structure": "a measured one from the Crystallography Open Database"}, "values": {"stable_charges": null, "transition_levels": null}, "ground_state": {"method": "r²SCAN+rVV10", "program": "our DFT code", "energy_above_hull_meV_per_atom": 0, "magnetic_order": "none"}, "notes_on_the_results": {"notes": ["The defect's levels aren't settled, since at a charge of −2 the whole cell rearranged. Started from the same rearrangement, the perfect supercell gains nothing that matters in PBEsol, so the rearrangement is the defect's own, and reaches too far for this cell. The study goes on without counting those runs of the defect, so none of the numbers below is settled. That leaves no calculated state at a charge of −2, though one there may be stable. It may lie far lower, so any formation energy below may be far too high, and any charge beyond those that were calculated is a guess.", "VASP then relaxed the perfect cell and three of the defect's structures in HSE06, on the same lattice but without dispersion forces. The perfect cell's atoms hardly moved. The valence-band top is the perfect cell's highest level, moved by r²SCAN's step from its k-point to the true top, and the gap of 5.5 eV is HSE06's by our DFT code.", "As the Fermi level rises through the gap, the defect's charge goes from 0 to −1. (0/−1) lies 2.50 eV above the valence-band top and 3.02 eV below the conduction-band bottom.", "Counting from the valence-band top, the study from r²SCAN+rVV10's energies, in the same gap, has (0/−1) at 2.32 eV.", "At a charge of −1, with one unpaired electron and 60% of the atoms' spin on one O, it has 2 B at 1.51 Å. At a charge of 0, it has 1 B at 1.46 Å and 1 N at 1.48 Å.", "The defect's own relaxation in HSE06 gained 0.02 eV at 0 and 0.02 eV at −1.", "At a charge of 0 the defect can capture an electron from the conduction-band bottom, which frees 3.02 eV. Its luminescence isn't settled, since its levels aren't, so these numbers are only for information. The atoms then move, by 3.4 amu^½ Å in mass-weighted distance, and give 3.11 eV to phonons, which is more than that, so it gives off no light. Of that relaxation, 0.12 eV is the correction for the cell's size, mostly for the ions' polarisation beyond it. The motion and its forces are only those within the cell. By the forces that set off that motion, the phonons' mean energy is 58 meV, and so the Huang–Rhys factor is 54. The two states' parabolas cross 0.00 eV up, which is the classical barrier to capture without light. Any error in HSE06's gap passes into these energies.", "At a charge of −2 at least one starting structure didn't settle, or rearranged the whole cell, and is left out. No run was made at a positive charge, since the search stops where PBEsol shows no level of the defect's own for more holes, so such a state isn't ruled out.", "These further numbers aren't settled. A state at a charge of −2 isn't counted, since the whole cell rearranged before the hybrid's own relaxation. If it is counted, then by HSE06's own states, at 0, −1 and −2, (−1/−2) lies 2.44 eV below the conduction-band bottom.", "No functional gave this defect settled charges or levels, so there are none to compare.", "Across a series of dopants between the atoms in this crystal, r²SCAN+rVV10, HSE06 and DD-RSH-CAM agree on the trend of the levels that all three give as values. Among 7 dopants, 41 pairs of those levels have the same charges and lie at least 5% of the gap apart in some functional, and all three put 41 of these pairs in the same order. That leaves out any level that one of them doesn't settle, on which they may agree less. On whether a dopant can turn positive, negative, both or neither anywhere in the gap, they agree for 7 of the 7 whose stable charges all three give."]}, "run_times": {"this_property": ["Our DFT code, r²SCAN single point, 2 runs (4 atoms): 3 s (324 k-points) and 7 s (1,350 k-points) on 4 vCPUs.", "Our DFT code, r²SCAN single point with band energies, 4 runs (4 atoms): from 2 s (720 k-points, bands at 4 k-points) to 4 s (324 k-points, bands at 140 k-points) on 4 vCPUs, summing to 12 s.", "Our DFT code, HSE06 single point with band energies (4 atoms, 192 k-points, bands at 6 k-points): 12 s on 16 vCPUs (AMD EPYC).", "Our DFT code, r²SCAN DFPT Γ-point phonons, permittivity and Born charges with their ground state (4 atoms, 324 k-points, further k-points of its own for the field's response): 8 s on 4 vCPUs (Intel Xeon 6975P-C).", "pydefect, finite-size charge corrections, 8 runs: 2 to 3 s each on 4 vCPUs (AMD EPYC), summing to 23 s.", "Its runs, timed or not, include those on the perfect crystal, and the semilocal search for the defect's structures."]}}